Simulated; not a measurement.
{"formula": "Zr3Te2", "space_group": "I4/mmm", "property": "one free layer's structure and bands, and the energy to peel it off the crystal", "method": {"name": "r²SCAN+rVV10", "program": "dft", "known_error": "In our tests its exfoliation energies lay within the wide scatter of measurements for three crystals and 35% under the one measurement for a fourth, and of gapless layers only graphene has been compared, whose work function it put 0.3 eV too low."}, "notes": ["The layer's values leave out spin–orbit coupling.", "The shortest contact between the crystal's layers is Te–Te.", "The layer was relaxed with about 14 Å of vacuum between its images, keeping its symmetry, and wasn't tested for distortions or unstable vibrations. Its cell is converged to about 0.3% by its stress, with any steps made between relaxations in fixed cells.", "The space group and the ground state are the bulk crystal's, as are the sizes of the errors in the later notes, though their warnings about the method hold for the layer too."], "values": {"exfoliation_energy_meV_per_Å2": 27.8, "exfoliation_energy_meV_per_atom": 78, "layer_band_gap_eV": 0.0, "layer_states_at_fermi_level_per_eV_per_atom": 0.37, "layer_work_function_eV": 4.2, "layer_magnetic_order": "none", "layer_thickness_between_outermost_nuclei_Å": 6.06, "layer_strain_when_freed_percent": 0.0, "layer_spacing_in_the_crystal_Å": 9.09, "shortest_contact_between_layers_Å": 4.02}, "structure": {"free_layer": {"layer_group_in_its_standard_setting": "p4/mmm", "cell": {"a": 3.754, "b": 3.754, "gamma": 90.0}, "columns": ["element", "x", "y", "height_Å"], "atoms": [["Zr", 0.5, 0.5, -1.767], ["Zr", 0.0, 0.0, 0.0], ["Zr", 0.5, 0.5, 1.767], ["Te", 0.0, 0.0, -3.031], ["Te", 0.0, 0.0, 3.031]], "relaxed_in": "r²SCAN+rVV10"}, "bulk_crystal": {"cell": {"a": 3.754, "c": 18.174}, "sites": [["Zr", "2a", 0, 0, 0], ["Zr", "4e", 0, 0, 0.4018], ["Te", "4e", 0, 0, 0.1668]], "relaxed_in": "r²SCAN+rVV10", "starting_structure": "a calculated one from the Alexandria database"}}, "ground_state": {"method": "r²SCAN+rVV10", "program": "dft", "energy_above_hull_meV_per_atom": 43, "magnetic_order": "none"}, "run_times": {"this_property": ["r²SCAN+rVV10 single point, 5 runs (5 atoms): from 10 s (225 k-points, cell with vacuum) to 39 s (1,800 k-points) on 4 vCPUs (AMD EPYC), summing to 97 s.", "r²SCAN+rVV10 single point (5 atoms, 1,800 k-points): 25 s on 16 vCPUs (AMD EPYC).", "r²SCAN+rVV10 relaxation in a fixed cell, 2 runs (5 atoms, 225 k-points, cell with vacuum): 6 s (5 steps) and 7 s (4 steps) on 16 vCPUs.", "r²SCAN+rVV10 single point with band energies (5 atoms, 225 k-points, bands at 100 k-points, cell with vacuum): 10 s on 16 vCPUs (AMD EPYC).", "Together these used 19 vCPU-minutes."]}}